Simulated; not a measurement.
{"material": "amorphous SiO₂/largely crystalline HfO₂ with an oxide layer of 50% Mg and 50% Nb", "family": "dipole layers between amorphous silica and largely crystalline hafnia", "design": {"dopant": "Nb", "codopant": "Mg", "share": 50}, "added_cations_1e14_per_cm2": {"Mg": 3.63, "Nb": 3.63}, "method": "Learned potentials made this structure. NEP89 quenched the two films, and PET-MAD relaxed them, and then, with every mass set to 25 u, melted the middle of the stack at 5000 K, held it at 3200 K for 4.5 ps, cooled it to 1400 K in 9 ps and then to 100 K, and relaxed it. r²SCAN at 500 eV (PAW, Γ point, dipole correction) then relaxed it for up to 12 steps, towards 0.12 eV/Å. Atoms tagged 0 stayed where the potentials put them, and those tagged 2 moved as one body. The undoped stacks' and crystalline oxides' values were calculated beforehand in the DFT code, with the same PAW files. A threshold shift is the vacuum step of a blank, which is the same stack with a layer of HfO₂, less this stack's.", "check_against_measurements": "This method missed its check: for six elements, differences between mean shifts were 0.32 V off, where 0.25 was allowed and predicting no change gives 0.44. That supports a large change's direction, and not its size. The other quantities are unchecked. No measured shift was compared for Nb.", "limits": "There is no silicon channel, gate metal or fixed charge, and the layer was put at the interface by hand. The potentials have no explicit long-range electrostatics. PET-MAD's energies favour large dipoles more than r²SCAN's do, so it probably exaggerates differences between layers. The slab's free faces can set its gap. The melt's height is fixed by an assumed volume for each oxide, which the added thickness mostly repeats.", "note": "This is one small glass. Its step scatters from glass to glass by 0.6 to 1.2 V, depending on the layer, so only the mean of many is a prediction. A state's shares are as the DFT code divides it among the atoms, and another division would give other shares.", "zero_of_the_shifts": "The blank only adds HfO₂ to HfO₂, which should shift nothing, yet its vacuum step lies 0.26 ± 0.05 V from that of the stack with no layer, for an unknown cause. So the zero of these shifts is unsure by about that much, and those from the blank were mostly more negative than the measured ones. This layer's mean shift is negative from the blank and positive from the stack with no layer, so the calculation doesn't show which way it moves a threshold.", "threshold_shift_of_all_cells_V": {"mean": -0.062, "standard_error": 0.082, "cells": 128, "mean_from_the_stack_with_no_layer": 0.203}, "r2SCAN": {"vacuum_step_hafnia_less_silica_eV": -1.364, "slab_gap_eV": 3.557, "highest_filled_state_shares": {"Si": 0.0, "O": 0.96, "Hf": 0.03, "Mg": 0.0, "Nb": 0.01}, "lowest_empty_state_shares": {"Si": 0.0, "O": 0.31, "Hf": 0.06, "Mg": 0.0, "Nb": 0.62}, "threshold_shift_V": -0.553, "largest_force_left_eV_per_angstrom": 0.1, "dopants": {"Mg": {"effective_coordination_number": 3.72, "oxygen_bond_angstrom": 2.002, "share_of_its_oxygens_on_Si": 0.75, "share_of_its_oxygens_on_Hf": 0.25}, "Nb": {"effective_coordination_number": 5.21, "oxygen_bond_angstrom": 1.974, "share_of_its_oxygens_on_Si": 0.09, "share_of_its_oxygens_on_Hf": 0.86}}, "Si_O_Si_bridges": 42, "oxygens_on_one_Si": 12, "O_O_bonds": 0}, "structure_from_the_learned_potentials": {"cell_angstrom": [10.5, 10.5, 29.0], "elements": "Si Si O O Si O Si O O O O O Si O O O Si O O O O Si O O Si O O O O O Si O O O O O O Si O O Si O O O Si O O O O O O Si O Si O O O Si O Si Si O Si Si Si Si Si O Si O Si O O O O Hf O Hf O O Hf O O Hf Hf Hf O Hf Hf O Hf O O O O O O O O Hf Hf O O O Hf Hf O Hf O O O O O Hf O O Hf Hf O O O Hf O O O O O Hf O O O Hf Hf O O O O Hf Hf Hf O O O O O O O Mg Mg Nb O O Nb Nb O O O O Nb Mg O O O Mg O O", "tags": "1110110010101001010011110011100110001110111001110010000001111010000001102221222211111211211112222121222122122211211222111121112111222122112121211111111111111111111111", "positions_angstrom": [[9.242, 6.651, 11.702], [1.249, 3.517, 14.942], [9.488, 7.322, 10.214], [8.092, 8.083, 7.833], [0.195, 2.753, 9.167], [8.444, 7.813, 12.526], [3.524, 4.917, 7.858], [3.116, 3.634, 6.914], [2.072, 9.701, 10.83], [4.098, 6.416, 5.367], [4.232, 5.867, 11.444], [0.769, 2.7, 5.938], [1.695, 9.463, 12.404], [2.774, 8.664, 6.337], [2.64, 6.227, 7.5], [7.734, 1.618, 9.706], [5.498, 5.743, 5.999], [0.274, 3.955, 10.184], [1.29, 6.825, 5.411], [4.812, 10.078, 5.931], [4.092, 8.246, 10.07], [4.412, 4.45, 10.662], [10.463, 5.973, 12.515], [4.273, 0.283, 10.979], [6.309, 0.128, 6.125], [5.06, 5.32, 7.505], [1.575, 2.004, 18.095], [5.286, 8.037, 12.406], [3.45, 4.554, 9.396], [6.863, 2.955, 7.568], [2.055, 2.389, 6.894], [5.244, 1.991, 9.441], [1.774, 0.11, 19.731], [10.346, 6.828, 7.752], [1.585, 2.335, 8.452], [8.13, 5.674, 8.846], [1.645, 0.31, 13.393], [8.875, 1.238, 10.756], [6.122, 1.8, 12.123], [6.619, 6.899, 5.943], [2.155, 0.624, 14.942], [10.263, 1.378, 9.96], [6.33, 6.933, 10.254], [3.594, 10.123, 8.366], [2.75, 7.057, 6.106], [8.164, 5.369, 11.466], [6.061, 4.368, 10.35], [8.69, 10.215, 11.272], [6.418, 1.572, 5.366], [9.166, 7.465, 5.511], [8.92, 2.289, 12.035], [3.431, 10.082, 6.759], [10.021, 4.987, 6.0], [7.791, 7.989, 6.226], [2.642, 0.963, 6.396], [6.151, 4.342, 5.392], [6.517, 0.387, 7.71], [4.954, 7.296, 11.045], [0.194, 8.871, 12.416], [3.488, 9.756, 9.977], [4.968, 1.756, 11.048], [9.66, 3.036, 7.921], [7.156, 5.548, 10.138], [9.029, 7.041, 8.672], [10.364, 6.546, 6.141], [6.956, 3.012, 5.935], [6.589, 1.735, 8.595], [8.534, 3.008, 5.538], [9.867, 3.431, 6.346], [4.024, 3.086, 11.428], [9.12, 9.287, 12.52], [7.341, 9.453, 5.672], [5.98, 7.401, 23.628], [8.372, 9.15, 21.621], [3.172, 0.4, 23.576], [2.987, 2.044, 19.554], [5.651, 2.151, 21.817], [9.789, 0.397, 22.106], [5.979, 0.402, 23.628], [3.123, 9.152, 21.619], [10.046, 7.651, 17.28], [3.492, 10.148, 15.116], [3.597, 9.454, 17.98], [0.579, 3.824, 18.282], [2.47, 8.614, 16.491], [7.124, 9.15, 23.206], [1.6, 7.233, 20.019], [8.141, 2.23, 19.481], [4.538, 7.401, 22.102], [2.093, 4.94, 14.843], [8.093, 9.351, 19.514], [10.293, 5.798, 18.145], [8.767, 1.181, 15.738], [5.651, 5.65, 21.816], [3.122, 2.152, 21.619], [0.73, 0.398, 23.632], [3.122, 5.654, 21.619], [4.779, 5.517, 18.211], [8.42, 3.902, 23.58], [8.474, 5.462, 19.241], [1.876, 5.648, 23.206], [5.98, 3.902, 23.63], [0.4, 9.15, 21.818], [4.096, 7.499, 20.026], [7.125, 5.65, 23.207], [1.875, 2.149, 23.206], [7.043, 2.504, 17.503], [7.124, 2.15, 23.207], [0.73, 3.899, 23.634], [3.171, 3.901, 23.575], [9.16, 9.64, 17.754], [6.969, 0.653, 19.564], [8.372, 2.152, 21.622], [0.369, 0.38, 18.263], [2.384, 4.541, 17.599], [3.172, 7.401, 23.578], [9.788, 7.398, 22.107], [4.539, 3.902, 22.102], [4.291, 0.44, 20.076], [8.903, 7.453, 19.472], [9.569, 2.225, 18.026], [3.04, 5.629, 19.439], [0.4, 5.649, 21.82], [6.97, 4.004, 19.486], [2.799, 6.985, 17.679], [1.045, 8.852, 18.084], [0.399, 2.149, 21.822], [4.628, 8.723, 14.083], [9.571, 3.927, 19.922], [9.555, 0.476, 19.953], [0.732, 7.399, 23.631], [1.877, 9.148, 23.206], [9.788, 3.898, 22.107], [6.441, 9.3, 14.558], [8.421, 7.401, 23.581], [8.421, 0.399, 23.579], [4.49, 1.99, 18.092], [5.377, 10.396, 18.419], [4.539, 0.402, 22.104], [3.599, 5.519, 16.39], [5.65, 9.152, 21.816], [0.854, 7.555, 15.716], [8.372, 5.653, 21.622], [5.026, 4.082, 16.283], [6.364, 8.755, 18.915], [0.379, 3.103, 13.651], [3.919, 7.382, 15.375], [7.272, 3.15, 12.71], [10.365, 3.963, 12.0], [2.604, 8.711, 19.667], [0.092, 3.605, 16.138], [6.567, 10.445, 16.794], [5.453, 3.658, 18.099], [8.469, 3.111, 16.312], [8.929, 10.166, 13.85], [1.249, 10.461, 16.134], [1.773, 3.923, 19.897], [8.004, 3.393, 14.536], [7.891, 9.828, 15.679], [9.488, 1.62, 13.878], [8.223, 4.757, 17.285], [2.275, 2.224, 15.159], [8.541, 8.058, 15.991], [1.263, 6.722, 13.9], [4.289, 3.782, 19.887], [2.573, 8.329, 13.18]]}, "structure_after_r2SCAN": {"cell_angstrom": [10.5, 10.5, 29.0], "elements": "Si Si O O Si O Si O O O O O Si O O O Si O O O O Si O O Si O O O O O Si O O O O O O Si O O Si O O O Si O O O O O O Si O Si O O O Si O Si Si O Si Si Si Si Si O Si O Si O O O O Hf O Hf O O Hf O O Hf Hf Hf O Hf Hf O Hf O O O O O O O O Hf Hf O O O Hf Hf O Hf O O O O O Hf O O Hf Hf O O O Hf O O O O O Hf O O O Hf Hf O O O O Hf Hf Hf O O O O O O O Mg Mg Nb O O Nb Nb O O O O Nb Mg O O O Mg O O", "tags": "1110110010101001010011110011100110001110111001110010000001111010000001102221222211111211211112222121222122122211211222111121112111222122112121211111111111111111111111", "positions_angstrom": [[9.178, 6.853, 11.669], [1.349, 4.055, 14.582], [9.426, 7.477, 10.175], [8.092, 8.083, 7.833], [0.213, 2.814, 9.156], [8.442, 8.02, 12.523], [3.524, 4.917, 7.858], [3.116, 3.634, 6.914], [1.989, 10.001, 10.623], [4.098, 6.416, 5.367], [4.21, 5.854, 11.461], [0.769, 2.7, 5.938], [1.655, 9.844, 12.209], [2.774, 8.664, 6.337], [2.64, 6.227, 7.5], [7.738, 1.745, 9.689], [5.498, 5.743, 5.999], [0.292, 4.082, 10.08], [1.29, 6.825, 5.411], [4.812, 10.078, 5.931], [3.931, 8.235, 10.126], [4.417, 4.438, 10.683], [10.453, 6.23, 12.408], [4.318, 0.209, 11.04], [6.309, 0.128, 6.125], [5.06, 5.32, 7.505], [1.654, 2.62, 17.7], [5.342, 8.039, 12.343], [3.483, 4.541, 9.395], [6.863, 2.955, 7.568], [2.055, 2.389, 6.894], [5.233, 1.934, 9.446], [1.826, 0.742, 19.359], [10.346, 6.828, 7.752], [1.585, 2.335, 8.452], [8.13, 5.674, 8.846], [1.521, 0.772, 13.102], [8.857, 1.37, 10.748], [6.116, 1.748, 12.136], [6.619, 6.899, 5.943], [2.252, 1.197, 14.579], [10.274, 1.477, 10.007], [6.216, 6.926, 10.136], [3.594, 10.123, 8.366], [2.75, 7.057, 6.106], [8.152, 5.545, 11.439], [6.083, 4.365, 10.416], [8.617, 10.345, 11.225], [6.418, 1.572, 5.366], [9.166, 7.465, 5.511], [8.896, 2.437, 12.001], [3.431, 10.082, 6.759], [10.021, 4.987, 6.0], [7.791, 7.989, 6.226], [2.642, 0.963, 6.396], [6.151, 4.342, 5.392], [6.517, 0.387, 7.71], [4.892, 7.289, 11.022], [0.227, 9.084, 12.271], [3.462, 9.783, 9.952], [4.972, 1.725, 11.054], [9.66, 3.036, 7.921], [7.124, 5.59, 10.118], [9.029, 7.041, 8.672], [10.364, 6.546, 6.141], [6.956, 3.012, 5.935], [6.589, 1.735, 8.595], [8.534, 3.008, 5.538], [9.867, 3.431, 6.346], [4.031, 3.054, 11.423], [9.148, 9.47, 12.461], [7.341, 9.453, 5.672], [6.035, 8.036, 23.225], [8.427, 9.785, 21.218], [3.227, 1.035, 23.172], [3.056, 2.679, 19.154], [5.706, 2.786, 21.414], [9.844, 1.032, 21.703], [6.034, 1.036, 23.225], [3.178, 9.787, 21.215], [10.105, 8.24, 16.944], [3.568, 10.735, 14.679], [3.646, 10.081, 17.569], [0.644, 4.441, 17.885], [2.537, 9.194, 16.099], [7.179, 9.785, 22.802], [1.65, 7.886, 19.642], [8.211, 2.847, 19.075], [4.593, 8.036, 21.698], [2.181, 5.476, 14.455], [8.147, 9.978, 19.116], [10.371, 6.4, 17.785], [8.787, 1.785, 15.286], [5.706, 6.285, 21.413], [3.177, 2.787, 21.216], [0.785, 1.032, 23.228], [3.177, 6.289, 21.216], [4.846, 6.146, 17.812], [8.475, 4.537, 23.177], [8.539, 6.074, 18.849], [1.931, 6.283, 22.803], [6.034, 4.537, 23.227], [0.456, 9.784, 21.415], [4.159, 8.139, 19.616], [7.18, 6.285, 22.803], [1.93, 2.783, 22.803], [7.125, 3.124, 17.134], [7.18, 2.785, 22.803], [0.785, 4.534, 23.231], [3.226, 4.536, 23.171], [9.198, 10.317, 17.343], [7.027, 1.272, 19.162], [8.427, 2.787, 21.219], [0.44, 1.009, 17.883], [2.455, 5.165, 17.199], [3.227, 8.036, 23.174], [9.843, 8.033, 21.703], [4.594, 4.537, 21.699], [4.337, 1.056, 19.67], [8.972, 8.085, 19.056], [9.647, 2.815, 17.633], [3.09, 6.266, 19.034], [0.455, 6.284, 21.416], [7.027, 4.638, 19.107], [2.836, 7.594, 17.307], [1.099, 9.479, 17.696], [0.454, 2.784, 21.418], [4.754, 9.265, 13.71], [9.627, 4.532, 19.526], [9.61, 1.095, 19.56], [0.787, 8.033, 23.228], [1.932, 9.782, 22.802], [9.843, 4.533, 21.704], [6.562, 9.804, 14.209], [8.476, 8.036, 23.178], [8.476, 1.034, 23.176], [4.563, 2.625, 17.708], [5.429, 11.02, 18.022], [4.594, 1.037, 21.7], [3.702, 6.125, 16.003], [5.705, 9.786, 21.412], [0.893, 8.129, 15.371], [8.427, 6.288, 21.218], [5.105, 4.682, 15.895], [6.434, 9.383, 18.47], [0.458, 3.481, 13.372], [4.057, 8.02, 15.092], [7.198, 3.185, 12.697], [10.199, 4.276, 11.828], [2.657, 9.35, 19.262], [0.189, 4.206, 15.761], [6.544, 11.141, 16.36], [5.53, 4.285, 17.715], [8.537, 3.721, 15.912], [9.161, 10.409, 13.756], [1.311, 11.084, 15.759], [1.837, 4.557, 19.495], [7.843, 4.101, 14.285], [7.934, 10.376, 15.427], [9.936, 1.762, 13.626], [8.306, 5.357, 16.924], [2.422, 2.79, 14.772], [8.495, 8.57, 15.804], [1.264, 7.186, 13.61], [4.355, 4.419, 19.486], [2.633, 8.812, 12.972]]}, "run_times": ["melt and quench of 2 cells with the learned potential PET-MAD, 64 runs (166 atoms): 3,460 to 5,289 s each on 4 vCPUs (AMD EPYC).", "r²SCAN relaxation, 128 runs (166 atoms): 103 to 1,461 s each on 16 vCPUs (AMD EPYC, Intel Xeon).", "HSE06 single point, 4 runs (166 atoms): 423 to 511 s each on 16 vCPUs (AMD EPYC)."]}